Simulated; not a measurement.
{"formula": "Ag3VSe2S2", "space_group": "Cmm2", "property": "refractive index and optical absorption", "method": {"name": "r²SCAN+rVV10 by independent particles, moved to HSE06's gap, without excitons, local fields, phonons or spin–orbit coupling", "program": "dft", "known_error": "In our tests on 54 crystals with direct gaps over 1.2 eV, it missed the refractive index measured below the gap by 3% on average, while Abbe numbers were about a quarter too high, and absorption near the edge was often only half the measured."}, "notes": ["The onsets share the error of HSE06's gap. In our tests on nine compounds of Cu with an early transition metal, HSE06 was usually too wide, by 0.3 eV on average, and in two such oxides of Ag it was within 0.25.", "Coordinates of k are in the reciprocal axes of the conventional cell.", "The remaining notes are on the crystal's structure and ground state.", "r²SCAN+rVV10 puts Cu's and Ag's filled d levels too high, so such a compound's gap is typically 0.6 to 1.1 eV too narrow, and can close."], "caution": "Some of these results are doubtful; see the notes after them.", "values": {"refractive_index_at_long_wavelengths": 2.53, "electronic_permittivity": 6.38, "refractive_index_at_589_nm": 3.17, "refractive_index_at_589_nm_by_polarisation": {"along a": 3.18, "along b": 3.16, "along c": 3.17}, "birefringence_at_long_wavelengths": 0.013, "birefringence_at_589_nm": 0.02, "abbe_number": null, "onset_of_direct_absorption_at_1_per_μm_eV": 2.05, "onset_above_band_gap_eV": 0.46, "onset_of_direct_absorption_at_10_per_μm_eV": 2.31, "direct_absorption_at_589_nm_per_μm": 2.7, "efficiency_of_an_ideal_solar_cell_0.5_μm_thick_by_direct_absorption_percent": 16.3}, "structure": {"cell": {"a": 8.184, "b": 8.775, "c": 5.996}, "sites": [["Ag", "2a", 0, 0, 0], ["Ag", "4c", 0.25, 0.25, 0.5033], ["V", "2a", 0, 0, 0.4994], ["Se", "4d", 0.2411, 0, 0.7286], ["S", "4e", 0, 0.2061, 0.2837]], "relaxed_in": "r²SCAN+rVV10", "starting_structure": "a calculated one from the Open Quantum Materials Database"}, "ground_state": {"method": "r²SCAN+rVV10", "program": "dft", "energy_above_hull_meV_per_atom": 102, "magnetic_order": "none"}, "notes_on_the_results": {"notes": ["Every transition is moved up by 0.84 eV, which makes the least direct gap 1.86 eV, as in HSE06. The band gap in HSE06 is 1.59 eV, and without phonons nothing is absorbed between the two.", "The transition across r²SCAN+rVV10's least direct gap, at the zone-boundary point k = (0, 1, 0), is forbidden or nearly so: its Kane energy 2|p|²/m is under 0.01 eV. The first transition at that point whose mean Kane energy is 1 eV or more lies 2.88 eV higher.", "The polarisations' onsets lie close together: their spread, from where one reaches 1 per μm to where all do, is 0.07 eV.", "Up to 9 eV, the mean ε₂, smoothed, has peaks of 6.1 at 2.6 eV, 5.6 at 3.3 eV, 6.8 at 4.3 eV and 5.2 at 7.9 eV.", "Light of 589 nm lies above the direct gap, so the index there is the real part of a complex one, which we haven't tested and which can change fast with the wavelength. The mean index rises by 0.2514 from 656 to 486 nm, for an Abbe number of 8.6, which doesn't count, since the crystal absorbs at or near those wavelengths.", "Sunlight (AM1.5G) offers 25.9 mA/cm² above the band gap of 1.59 eV, of which a film 500 nm thick on a mirror, with no reflection at its front, absorbs 13.9 by direct transitions. With only the radiative loss of a perfect absorber with that gap, a film's efficiency would be 16.3%."]}, "run_times": {"this_property": ["HSE06 single point with band energies (8 atoms, 105 k-points, bands at 7 k-points): 54 s on 16 vCPUs (AMD EPYC).", "r²SCAN+rVV10 single point with independent-particle optics, 2 runs (8 atoms, 144 k-points): 37 s (1 k-point for the optics, 18 empty bands) and 6.6 min (45 empty bands) on 4 vCPUs (AMD EPYC).", "Together these used 43 vCPU-minutes."]}}